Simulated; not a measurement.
{"formula": "AgAuF3", "space_group": "Pmmn", "property": "Bader charges", "method": {"name": "r²SCAN, with Bader's analysis of the density", "program": "our DFT code", "known_error": "In our tests on over 100 crystals, our DFT code's and VASP's mean charges of an element differed by 0.01 e in the median, and by about 0.3 e at most, in perchlorates, where our DFT code's match a calculation with all the electrons."}, "notes": ["A Bader charge is not an oxidation state: in a salt it's usually smaller, and in an alloy it also counts how the atoms share the space.", "Our own script averages the atoms' charges, and gives any maximum of the density on a bond between two like atoms of a non-metal or metalloid to those atoms.", "The values leave out spin–orbit coupling.", "The remaining notes are on the crystal's structure and ground state.", "r²SCAN can choose the wrong magnetic order, or give one to a crystal that really has none."], "caution": "The crystal's structure or ground state is in some doubt; see the notes after the results.", "structure": {"origin_choice": 2, "cell": {"a": 5.296, "b": 6.574, "c": 4.283}, "sites": [["Ag", "2a", 0.25, 0.25, 0.1024], ["Au", "2b", 0.25, 0.75, 0.6079], ["F", "2b", 0.25, 0.75, 0.1112], ["F", "4e", 0.25, 0.0541, 0.6162]], "relaxed_in": "r²SCAN", "starting_structure": "a calculated one from the Alexandria database"}, "values": {"mean_charges_e": {"Ag": 0.78, "Au": 1.12, "F": -0.63}, "mean_basin_volumes_Å3": {"Ag": 19.5, "Au": 17.3, "F": 12.6}}, "ground_state": {"method": "r²SCAN", "program": "our DFT code", "energy_above_hull_meV_per_atom": 122, "magnetic_order": "antiferromagnetic"}, "notes_on_the_results": {"notes": ["The remaining notes are on the crystal's structure and ground state.", "The crystal's relaxation began in space group P2_1/m with 10 atoms in the primitive cell, and ended within 0.03 Å of the higher symmetry of space group Pmmn.", "In r²SCAN, a gap as narrow as this crystal's is often half the real one, or less."]}, "run_times": {"this_property": ["Our DFT code, r²SCAN single point with Bader charges (20 atoms, 288 k-points, spin-polarised): 24 s on 16 vCPUs (AMD EPYC)."]}}